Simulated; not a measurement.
{"formula": "NiS6Br2", "space_group": "P-1", "property": "spin–orbit splittings at the band edges", "method": {"name": "r²SCAN with spin–orbit coupling", "program": "dft", "known_error": "In our tests on 11 semiconductors with no atom heavier than tellurium, r²SCAN's split-off energies were typically 5% under the measured ones (in Carrier and Wei, arXiv:cond-mat/0403409), while its gaps are usually too narrow, and its spin splittings have had only one test against measurement (Sakano et al., arXiv:1205.3005)."}, "notes": ["The bands, and so the gap, were made self-consistent with spin–orbit coupling, with no atom moved.", "The crystal has an inversion, which with time reversal keeps every level twofold, so no band's spins are split.", "Coordinates of k are in the reciprocal axes of the conventional cell."], "caution": "The crystal's structure or ground state is in some doubt; see the notes after the results.", "values": {"r²SCAN_gap_without_the_coupling_eV": 0.82, "r²SCAN_gap_with_the_coupling_eV": 0.81, "valence_top_at": "zone-boundary point k = (0.5, 0.5, 0.5)", "conduction_bottom_at": "zone-boundary point k = (0.5, 0.5, 0)", "valence_spin_splitting_meV": 0, "valence_spin_splitting_coefficient_α_eV_Å": 0, "conduction_spin_splitting_meV": 0, "conduction_spin_splitting_coefficient_α_eV_Å": 0}, "structure": {"cell": {"a": 4.177, "b": 7.189, "c": 7.814, "alpha": 61.18, "beta": 87.12, "gamma": 81.68}, "sites": [["Ni", "1a", 0, 0, 0], ["S", "2i", 0.062, 0.2529, 0.2613], ["S", "2i", 0.1304, 0.0134, 0.7226], ["S", "2i", 0.1568, 0.7262, 0.5079], ["Br", "2i", 0.4025, 0.7073, 0.1285]], "relaxed_in": "r²SCAN+rVV10", "starting_structure": "a calculated one from the Open Quantum Materials Database"}, "ground_state": {"method": "r²SCAN+rVV10", "program": "dft", "energy_above_hull_meV_per_atom": 97, "magnetic_order": "none"}, "notes_on_the_results": {"notes": ["Without the coupling, neither edge is a threefold level that lies clear of the other bands, so no split-off energy is given.", "The remaining notes are on the crystal's structure and ground state.", "At its size, the gap in r²SCAN+rVV10 is typically 20 to 40% too narrow, by our tests, and can be under half the real one."]}, "run_times": {"this_property": ["r²SCAN single point (9 atoms, 48 k-points): 7 s on 4 vCPUs (Intel Xeon).", "r²SCAN single point (9 atoms, 200 k-points): 11 s on 16 vCPUs (Intel Xeon).", "r²SCAN single point with band energies, 2 runs (9 atoms, 120 k-points): 9 s (bands at 344 k-points) and 11 s (bands at 60 k-points) on 16 vCPUs (Intel Xeon).", "r²SCAN single point with band energies (9 atoms, 120 k-points, bands at 30 k-points): 25 s on 4 vCPUs (Intel Xeon).", "r²SCAN+SOC single point with band energies (9 atoms, 84 k-points, with a search for the band edges over many further k-points): 10 s on 16 vCPUs (Intel Xeon).", "Together these used 13 vCPU-minutes."]}}